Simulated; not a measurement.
{"formula": "Lu", "space_group": "P6_3/mmc", "property": "shifts of the vibrations at Γ with pressure", "method": {"name": "harmonic modes at Γ, from force constants by displacements in r²SCAN, in cells with 2% less and more volume, with the shape and atoms relaxed, in the same magnetic order", "program": "The DFT code, with our own scripts for the modes and their slopes", "known_error": "In our only test on a metal, Sb, the slope was nearly twice the measured one, while in 14 insulators without moments, half of 62 measured slopes, all under 10 cm⁻¹ per GPa, were met within 0.4."}, "notes": ["A Grüneisen parameter is −d ln ν/d ln V, and a slope is that times the frequency over the bulk modulus, both at zero pressure and 0 K.", "In our tests, two codes' Grüneisen parameters differed by up to 0.15 for lines above 170 cm⁻¹, and mostly by up to 0.4 for those from 90 to 150, and none under 90 was compared. For a line near 90 cm⁻¹ that pressure softens fast, they were −5.9 and −4.4.", "In our tests on 20 non-magnetic metals in r²SCAN, 1.5 times the k-points along each axis changed the highest line's Grüneisen parameter by 3% or less in 18, and by 10 and 14% in the other two.", "The k-points can move a metal's low modes far: in our tests a denser mesh raised one by half in one metal, and made a large imaginary one real in another.", "The remaining notes are on the crystal's structure and ground state.", "r²SCAN can give a metal moments that are too large, or that the real one lacks, and can choose the wrong order."], "values": {"highest_mode_slope_cm-1_per_GPa": 3.8, "highest_mode_gruneisen_parameter": 1.7, "least_gruneisen_parameter_of_modes_from_50_cm-1": 0.7, "modes": [{"frequency_cm-1": 75, "symmetry": "E2g", "allowed_in": "Raman", "gruneisen_parameter": 0.7, "slope_cm-1_per_GPa": 1.0}, {"frequency_cm-1": 108, "symmetry": "B1g", "allowed_in": "neither Raman nor infrared", "gruneisen_parameter": 1.7, "slope_cm-1_per_GPa": 3.8}], "bulk_modulus_GPa": 49, "percent_change_of_axes_for_1_percent_of_volume": {"a": 0.32, "c": 0.36}}, "measured": ["Measured: bulk modulus 47.6 GPa (hcp).", "Measured: bulk modulus 47.6 GPa (CRC handbook value)."], "structure": {"cell": {"a": 3.475, "c": 5.603}, "sites": [["Lu", "2c", "1/3", "2/3", 0.25]], "relaxed_in": "r²SCAN", "starting_structure": "a measured one from the Crystallography Open Database"}, "ground_state": {"method": "r²SCAN", "program": "dft", "energy_above_hull_meV_per_atom": 0, "magnetic_order": "ferromagnetic"}, "notes_on_the_results": {"notes": ["A separate calculation of its harmonic spectrum, by frozen waves, found no imaginary mode at its own wavevectors."]}, "run_times": {"this_property": ["r²SCAN relaxation in a fixed cell, 7 runs (2 atoms, 4,332 k-points, spin-polarised, 1 step): 8 to 17 s each on 16 vCPUs (AMD EPYC), summing to 77 s.", "r²SCAN finite-difference Γ-point phonons with their ground state, 3 runs (2 atoms, 4,332 k-points, spin-polarised): 2.3 to 2.6 min each on 16 vCPUs (Intel Xeon), summing to 7.2 min.", "Together these used 2.3 vCPU-hours."]}}